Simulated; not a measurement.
{"fragment": "I", "formula": "I", "covered_by": "I*, 14 in the cell, or 8.9 a nm²", "face": "IrSi(011)", "about": "Part of a network of reactions for the thermal atomic layer deposition of IrSi on itself. The slab was cut from the crystal at rev-vdW-DF2's lattice (a = 5.556, b = 3.295, c = 6.265 Å), and is 7.4 Å thick, with its lowest 50% of atoms held and Si outermost. In rev-vdW-DF2 it had the lowest surface energy, by only 1 to 3%, of 38 endings of 9 low-index faces that aren't polar, each in its smallest cell, at chemical potentials midway between those of the film's equilibria with its two neighbouring solids. In rev-vdW-DF2's tests of this slab with Cl, CO and an adatom, a finer k-mesh than the energies' moved an energy of adsorption by up to 0.03 eV (1.6%), and more held layers by 0.07 eV (4.1%), where the percentages are of those energies' mean size.", "method": "Plane-wave PAW DFT in our DFT code. rev-vdW-DF2 made the structures and vibrations, from starts that learned potentials proposed, and r²SCAN+rVV10, optB88-vdW and RPBE are single points on those structures. optB88-vdW is close kin to rev-vdW-DF2, so their agreement shows little. RPBE has no dispersion, so it binds large fragments too weakly, to the slab and to each other. A star marks what is adsorbed. Energies are electronic, with no zero-point energy unless they say so. PET-MAD ran with D3 dispersion. The slab is Ir48Si48, with its lowest 48 atoms held, in a cell of 1.57 nm² by 22.5 Å, with a dipole correction. Its k-mesh is 2×2 shifted for structures and 2×2 shifted for energies, which are extrapolated from a Gaussian smearing of 0.2 eV. Each energy had a search for lower electronic states. rev-vdW-DF2's also tested for a magnet, and the other methods have spin only where it found one. In a bond or a structure the slab's atoms are marked (s) and the layer's (l), and z is from the slab's highest atom under the layer alone. Atoms count as bonded within 1.22 times the sum of their covalent radii plus 0.1 Å, and hollows of different stacking aren't told apart. Wavenumbers are with the slab held still, so by the reduced mass the stretch of a bond to one of its atoms is too low, by up to about half where that atom is much the lighter. The layer is held still too, so the stretch of a heavy atom's bond to one of its light atoms can be several times too low. The layer's copies are spectators, and whatever the equation names is added to them. Every structure has that same count, which stay whole on the slab but are arranged anew, and its energy is taken against the layer alone, as its own search arranged it, which needn't be the lowest way. What is added can squeeze the spectators into the rest of a small cell, which can cost more than on a wide face at this coverage. Only a metal atom that is added, bare or in a complex, may bond to spectators, and not if one of its ligands is their like. Any other bond to one counts as another species, and so as another step. Whether such a layer would form, or last at a process's temperature, isn't tested here.", "the_layer_alone_in_rev-vdW-DF2": {"copies_by_their_bonds": {"I to 1 Si": 7, "I to 2 Ir": 4, "I to 2 Ir and 1 Si": 3}}, "known_errors": ["Against 9 binding energies of H, O and small molecules on Ru, Rh and Ir, derived from measurements, the mean absolute error was 0.33 eV (29% of the mean size) in rev-vdW-DF2, 0.49 (43%) in r²SCAN+rVV10, 0.33 (29%) in optB88-vdW and 0.29 (25%) in RPBE. In rev-vdW-DF2, all of them were too strong. RPBE's error is mostly that of NH₃ and two alkanes, which it binds too weakly or not at all. In rev-vdW-DF2, 7 differences between them of over 0.2 eV (0.61 on average) were 25% off, and 100% had the right sign. So rev-vdW-DF2 missed our pass mark (0.2 eV and 25%, with differences under 50% off and 85% right in sign). Trends between faces are barely tested. No measured case had a halogen, a precursor or a large ligand, or was on Mo or a compound.", "That check is of clean faces. Among spectators only two values were checked, water's binding among O on Ru and CO's barrier to burning among O on Rh (with 0.44 of a layer, against the measured 0.5), and the mean absolute error was 0.18 eV (20% of the mean size) in rev-vdW-DF2, 0.33 (37%) in r²SCAN+rVV10, 0.18 (21%) in optB88-vdW and 0.27 (30%) in RPBE. These are too few for a pass.", "A lower arrangement may exist. A fragment that is no step's reactant has seldom had such a start.", "Of 161 random states and tops on covered faces, a search twice as long from another seed found one lower by over 0.1 eV for 29 (18%), by 1.12 eV at most, and only a higher one for 25. It found one for 1 of the 2 that had none.", "In 14 random cases with no spin in the narrower cells, VASP's r²SCAN+rVV10 gave the saddles' heights over their two ends within 0.008 eV of this program's on average (1.0% of their mean size), and 0.04 eV at worst."], "search": "The learned potential PET-MAD relaxed 64 starts, and then 32 changes to the lowest. Some were set aside, as two spectators came within bonding distance (18 starts); it bonded to a spectator (7 starts); a spectator rose out of contact with the slab (1 start). Another learned potential relaxed the lowest again. DFT relaxed 2 of the proposed structures.", "reaction": "I(g) → I*", "its_energy_eV": {"covered": {"rev-vdW-DF2": -1.07, "r²SCAN+rVV10": -0.99, "optB88-vdW": -0.88, "RPBE": -0.05, "range": "1.02 eV, 136% of their mean size (0.19 eV without RPBE)", "signs": "agree"}, "clean": {"rev-vdW-DF2": -2.56, "r²SCAN+rVV10": -2.67, "optB88-vdW": -2.56, "RPBE": -2.14}}, "rise_from_the_clean_face_eV": {"rev-vdW-DF2": 1.48, "r²SCAN+rVV10": 1.68, "optB88-vdW": 1.68, "RPBE": 2.1, "range": "0.62 eV, 36% of their mean size (0.20 eV without RPBE)", "signs": "agree"}, "in_rev-vdW-DF2": {"bonded": "I to 2 Ir", "bonded_on_the_clean_face": "I to 1 Si", "bonds_to_the_slab_Å": {"I1–Ir(s)": [2.67, 2.73]}, "bader_charge_e": 0.05, "work_function_eV": {"the_layer_alone": 4.94, "with_it": 4.88}, "wavenumbers_cm-1": "84 117 150", "to_the_nearest_spectators_Å": ["I1–I(l) 3.42", "I1–I(l) 3.58", "I1–I(l) 3.59"], "structure_Å": "I1 0.00 0.00 1.28; Ir(s) 1.32 -0.39 -1.07; Ir(s) -1.30 0.69 -0.94; I(l) 1.31 -2.88 2.59; I(l) 3.33 0.11 2.57; I(l) -1.37 3.05 2.58"}, "run_times": ["a search for a fragment's layers with the learned potential PET-MAD (116 atoms): 2,342 s on 16 vCPUs (AMD EPYC).", "anneals by molecular dynamics, and relaxations with a learned potential, and not DFT (110 atoms): 118 s on one shared H100.", "relaxations with a learned potential, and not DFT, 2 runs (110 to 111 atoms): 1 s each on one shared H100.", "rev-vdW-DF2 relaxation of a slab in our DFT code, 7 runs (110 to 111 atoms): 98 to 281 s each on 16 vCPUs (AMD EPYC, Intel Xeon).", "rev-vdW-DF2 single point on a slab in our DFT code, with a search for lower electronic states, 4 runs (110 to 111 atoms): 98 to 567 s each on 16 vCPUs (AMD EPYC, Intel Xeon).", "a search for a fragment's poses with the learned potential PET-MAD (97 atoms): 47 s on 16 vCPUs (AMD EPYC).", "a search for a fragment's poses among spectators with the learned potential PET-MAD (111 atoms): 517 s on 16 vCPUs (Intel Xeon).", "r²SCAN+rVV10 single point on a slab in our DFT code, with a search for lower electronic states, 2 runs (110 to 111 atoms): 279 to 309 s each on 16 vCPUs (AMD EPYC, Intel Xeon).", "optB88-vdW single point on a slab in our DFT code, with a search for lower electronic states, 2 runs (110 to 111 atoms): 69 to 153 s each on 16 vCPUs (AMD EPYC, Intel Xeon).", "RPBE single point on a slab in our DFT code, with a search for lower electronic states, 2 runs (110 to 111 atoms): 30 to 44 s each on 16 vCPUs (AMD EPYC).", "rev-vdW-DF2 force constants of an adsorbate by finite differences in our DFT code (111 atoms): 184 s on 16 vCPUs (Intel Xeon)."]}